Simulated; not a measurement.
{"formula": "LaCrS3", "space_group": "Pnma", "property": "band gap", "method": {"name": "HSE06, without phonons or spin–orbit coupling", "program": "dft", "known_error": "In our tests on 44 magnetic insulators of 3d metals, HSE06 missed the measured gap, mostly an edge of absorption, by 0.7 eV on average, and was usually too wide."}, "notes": ["HSE06 can open a false gap in a magnetic chalcogenide, pnictide or intermetallic compound of V, Cr, Fe, Co or Ni that is really a metal, or make a real gap far too wide: in one of our tests three times the measured one.", "The remaining notes are on the crystal's structure and ground state.", "r²SCAN can choose the wrong magnetic order, or give one to a crystal that really has none."], "values": {"band_gap_eV": 1.06, "gap_type": "direct", "valence_top_at": "Γ", "conduction_bottom_at": "Γ", "least_direct_gap_eV": 1.06}, "structure": {"cell": {"a": 7.838, "b": 3.817, "c": 13.259}, "sites": [["La", "4c", 0.0881, 0.25, 0.1705], ["Cr", "4c", 0.3454, 0.25, 0.9475], ["S", "4c", 0.198, 0.25, 0.7896], ["S", "4c", 0.3337, 0.25, 0.5043], ["S", "4c", 0.4833, 0.25, 0.1076]], "relaxed_in": "r²SCAN", "starting_structure": "a calculated one from the Materials Project"}, "ground_state": {"method": "r²SCAN", "program": "dft", "energy_above_hull_meV_per_atom": 0, "band_gap_eV": 0.69, "magnetic_order": "antiferromagnetic"}, "run_times": {"this_property": ["HSE06 single point with band energies, 2 runs (20 atoms, 24 k-points, bands at 1 k-point, spin-polarised): 7.9 to 8.1 min each on 16 vCPUs (AMD EPYC).", "PBEsol+U single point, 6 runs (20 atoms, 8 k-points, spin-polarised): 12 to 17 s each on 4 vCPUs (AMD EPYC), summing to 88 s.", "PBEsol+U search for the lowest filling of the orbitals (20 atoms, 8 k-points, spin-polarised, light settings): 47 s on 4 vCPUs (AMD EPYC).", "Together these used 4.4 vCPU-hours."]}}